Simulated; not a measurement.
{"formula": "Ca5Zn3", "space_group": "I4/mcm", "property": "phonon-limited electrical resistivity", "method": {"name": "An attempt at harmonic phonons and their coupling to each spin's electrons by linear response in PBEsol, without spin–orbit coupling", "program": "dft", "known_error": "It leaves out magnons and disorder of the spins, and in our tests it gave 0.24 to 0.79 times the measured resistivities of seven magnets that are ordered at 300 K, and Fe's current a polarisation of 21%, against 77% measured in a film (arXiv:2412.20531)."}, "notes": ["It's in PBEsol since we don't run r²SCAN's linear response on magnets."], "caution": "The crystal's structure or ground state is in some doubt; see the notes after the results.", "structure": {"cell": {"a": 7.784, "c": 15.521}, "sites": [["Ca", "4c", 0, 0, 0], ["Ca", "16l", 0.1735, 0.6735, 0.1471], ["Zn", "4a", 0, 0, 0.25], ["Zn", "8h", 0.3868, 0.8868, 0]], "relaxed_in": "r²SCAN", "starting_structure": "a calculated one from the Materials Project"}, "values": {"resistivity_300K_microohm_cm": null}, "ground_state": {"method": "r²SCAN", "program": "dft", "energy_above_hull_meV_per_atom": 0, "magnetic_order": "ferromagnetic"}, "notes_on_the_results": {"notes": ["No value is given. PBEsol loses its moments, so the response would be of another state than the ground state's. Either state may be the real one.", "The remaining notes are on the crystal's structure and ground state.", "DFT often gives a metal weak moments that the real one lacks, so this one's may not be real."]}, "run_times": {"this_property": ["PBEsol single point, 2 runs (16 atoms): 7 s (3×3×3 k-mesh, spin-polarised) and 17 s (200 k-points) on 4 vCPUs.", "PBEsol single point (16 atoms, 200 k-points, spin-polarised): 15 s on 16 vCPUs (Intel Xeon).", "PBEsol relaxation (16 atoms, 75 k-points, 5 steps): 9 s on 16 vCPUs (Intel Xeon).", "Together these used 8.0 vCPU-minutes."]}}